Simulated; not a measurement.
{"formula": "Sc2Ti2O7", "space_group": "C2/m", "property": "Seebeck coefficient against doping and temperature", "of": {"carriers": "electrons"}, "method": {"name": "Boltzmann equation at a constant relaxation time, on HSE06's bands with spin–orbit coupling, as our own script fitted them to its levels and r²SCAN's", "program": "The DFT code and BoltzTraP2 26.3.1"}, "notes": ["BoltzTraP2 interpolated the bands from 320 k-points that symmetry leaves distinct, and misses further points near the edges by about 1 meV.", "Each mass is that of one parabolic band with as many electrons and the same conductivity or Seebeck coefficient.", "The values without an axis are for grains of all orientations side by side. In so low a symmetry the axes are the conductivity's principal ones, which are found anew at each doping and temperature.", "While one sign of carrier conducts, the coefficient depends on how the relaxation time changes with energy, and not on its length. The second set of values has scattering in proportion to the density of states, which in doped crystals missed measurements by more, nearly always falling short, and sometimes had the wrong sign.", "Doping only moves the Fermi level in the static crystal's bands, which is crude at 10²¹ per cm³. Phonon drag and polarons are left out, and whether the crystal can be so doped or so heated isn't calculated.", "The remaining notes are on the crystal's structure and ground state.", "In a wide-gap oxide of Ti, V, Nb, Ta, Mo or W, the gap in r²SCAN is typically 0 to 15% below the measured edge of absorption, by our tests."], "caution": "Some of these results are doubtful; see the notes after them.", "structure": {"cell": {"a": 6.364, "b": 8.892, "c": 5.171, "beta": 100.38}, "sites": [["Sc", "4g", 0, 0.3126, 0], ["Ti", "4i", 0.2542, 0, 0.395], ["O", "2c", 0, 0, 0.5], ["O", "4i", 0.4318, 0, 0.7315], ["O", "8j", 0.2288, 0.1724, 0.1996]], "relaxed_in": "r²SCAN", "starting_structure": "a calculated one from the Materials Project"}, "values": {"net_doping_per_cm3": [1e+18, 1e+19, 1e+20, 1e+21], "seebeck_coefficient_microvolt_per_K": {"300 K": [-721, -523, -328, -153], "600 K": [-807, -608, -410, -216], "900 K": [-843, -644, -446, -249]}, "seebeck_coefficient_with_scattering_by_density_of_states_microvolt_per_K": {"300 K": [-644, -446, -253, -91], "600 K": [-748, -549, -352, -165], "900 K": [-805, -607, -409, -216]}, "seebeck_coefficient_by_axis_microvolt_per_K": {"best conducting": {"300 K": [-750, -552, -357, -178], "600 K": [-824, -626, -428, -230], "900 K": [-851, -653, -454, -255]}, "second": {"300 K": [-689, -491, -295, -111], "600 K": [-765, -567, -369, -175], "900 K": [-811, -612, -414, -218]}, "third": {"300 K": [-693, -495, -299, -124], "600 K": [-793, -594, -397, -209], "900 K": [-844, -645, -447, -253]}}, "conductivity_over_relaxation_time_1e18_per_ohm_m_s": {"300 K": [0.0072, 0.071, 0.7, 6.3], "600 K": [0.0052, 0.052, 0.51, 4.8], "900 K": [0.0039, 0.039, 0.39, 3.7]}, "conductivity_over_relaxation_time_by_axis_1e18_per_ohm_m_s": {"best conducting": {"300 K": [0.011, 0.11, 1.1, 11], "600 K": [0.0097, 0.097, 0.97, 9.4], "900 K": [0.0078, 0.078, 0.78, 7.5]}, "second": {"300 K": [0.0062, 0.062, 0.6, 4.6], "600 K": [0.0033, 0.033, 0.32, 2.7], "900 K": [0.0021, 0.021, 0.21, 1.9]}, "third": {"300 K": [0.0043, 0.043, 0.41, 3.0], "600 K": [0.0026, 0.025, 0.25, 2.2], "900 K": [0.0019, 0.019, 0.19, 1.7]}}, "fermi_level_above_the_conduction_band_bottom_eV": {"300 K": [-0.15, -0.09, -0.03, 0.04], "600 K": [-0.37, -0.25, -0.13, 0.0], "900 K": [-0.61, -0.43, -0.25, -0.06]}, "conductivity_mass_in_electron_masses": {"300 K": [3.9, 3.9, 4.0, 4.5], "600 K": [5.4, 5.5, 5.5, 5.9], "900 K": [7.2, 7.2, 7.2, 7.6]}, "seebeck_mass_in_electron_masses": {"300 K": [5.8, 5.8, 5.9, 6.3], "600 K": [5.7, 5.7, 5.6, 5.5], "900 K": [5.0, 5.0, 5.0, 4.8]}, "highest_power_factor_over_relaxation_time_1e10_W_per_m_K2_s": {"300 K": 15, "600 K": 22, "900 K": 23}, "doping_at_that_power_factor_per_cm3": {"300 K": 1e+21, "600 K": 1e+21, "900 K": 1e+21}, "seebeck_coefficient_at_that_power_factor_microvolt_per_K": {"300 K": -153, "600 K": -216, "900 K": -249}, "gap_of_these_bands_eV": 5.43}, "ground_state": {"method": "r²SCAN", "program": "dft", "energy_above_hull_meV_per_atom": 10, "magnetic_order": "none"}, "notes_on_the_results": {"notes": ["The bands are r²SCAN's, corrected by a fit to HSE06's own levels at 53 k-points. Near the edges the fit misses a point that is left out of it by about 4 meV, on average.", "The bands have a gap of 5.43 eV, against a gap of 4.19 eV in r²SCAN with spin–orbit coupling.", "Within 0.3 eV of their bottom, the conduction bands have minima at a point near k = (0.14, 0, −0.37) (2 valleys) and at a point near k = (0.44, 0, −0.14) (2 valleys, 0.12 eV higher). Here k is in the reciprocal axes of the conventional cell. Valleys with a barrier of under 15 meV between them count as one.", "The highest power factor is sought among the dopings of 10¹⁷ to 10²¹ per cm³ that give the coefficient the carriers' own sign, and leave the Fermi level within 0.5 eV of the gap. At 300, 600 and 900 K it is still rising at one of those limits."], "on_the_method": {"known_error": "In our only tests with gaps over 1 eV in r²SCAN, on three oxides and TiCoSb, whose gaps reach 2.2 eV, it fell short of all 14 measured coefficients, typically by a third."}}, "run_times": {"this_property": ["r²SCAN+SOC single point with band energies, 7 runs (11 atoms, 75 k-points): from 7 s (bands at 5 k-points) to 27 s (bands at 129 k-points) on 16 vCPUs, summing to 98 s.", "Gaussian-process model of a hybrid's correction to the bands, 3 runs: 2 to 4 s each on 4 vCPUs (AMD EPYC), summing to 9 s.", "HSE06+SOC single point with band energies, 2 runs (11 atoms, 30 k-points, light settings): 88 s (bands at 18 k-points) and 91 s (bands at 23 k-points) on 16 vCPUs (AMD EPYC).", "BoltzTraP2, band interpolation and Boltzmann transport (11 atoms, 13 bands, 320 irreducible k-points): 9 s on 4 vCPUs (AMD EPYC).", "BoltzTraP2, band interpolation and search for valleys (11 atoms, 13 bands, 320 irreducible k-points): 6 s on 4 vCPUs (AMD EPYC).", "Together these used 75 vCPU-minutes."]}}